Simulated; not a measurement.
{"subject": "Diffusion of one Ru adatom on two layers of pseudomorphic Ni on Ru(0001)", "series": ["Adatoms on two layers of pseudomorphic Ni on Ru(0001), in which the adatom changes", "Ru adatoms on Ru(0001), with a pseudomorphic cap beneath them, in which the cap changes"], "substrate": "The cell has Ni₃₂Ru₄₈ and one adatom, in 10.76 × 10.76 Å at 60°, and is 24.0 Å high. It was cut from the hcp crystal (a = 2.691 Å in PBEsol, and r²SCAN+rVV10's c/a of 1.577), with close-packed rows along x, and its lowest 32 atoms are held. The added element's arrangement is a chosen model, begun on the sites that continue the metal's own stacking, and wasn't compared with others, such as mixed, clustered or misfitted ones. In PBEsol the slab's moments of over 0.3 μB are all parallel. The clean slab was relaxed in each semilocal method, also from one random shake, which found nothing lower by over 0.02 eV. No other reconstruction was tried, whatever the real face does.", "method": {"PBEsol": "Plane-wave PAW in the DFT code, with a cutoff of 420 eV (the middle of a smooth one), 3 × 3 k-points centred on Γ, Gaussian smearing of 0.15 eV extrapolated to zero, and a dipole correction. Spin is collinear, with a free moment. Each site and saddle is converged to 0.03 eV/Å on DFT's own forces, and each saddle's DFT curvature along its path is negative or nearly zero, unless a doubt says otherwise. Forces had an SCF tolerance of 1e-6 eV an atom, which is looser than the default. Each energy had the default, and the program's search for lower electronic states. In a magnetic slab that search keeps the order of the slab's moments.", "r²SCAN+rVV10": "Converged in the same way at its own lattice constant (+0.2%), with a cutoff of 510 eV. Its points began at PBEsol's, and it had no search of its own for other sites or paths.", "RPBE": "Converged in the same way at its own lattice constant (+1.6%), with a cutoff of 420 eV. Its points began at PBEsol's, and it had no search of its own for other sites or paths.", "search": "The learned potential PET-OMat-S v1.0.0, corrected to this case's 42 PBEsol points, proposed the structures. From 6 unlike places it found 1 site and traced 1 path between sites. Exchange with the surface's atoms isn't covered. Every energy here is DFT's, but which sites a saddle joins, and the stability of each point in other directions, rest on that corrected potential.", "left_out": "The energies have no zero-point or thermal part, and no spin–orbit coupling. The cell is neutral, and the surface has no defects but those named."}, "known_errors": ["No measurement on a strained, capped, alloyed or partly covered metal was compared. Against 87 measured barriers on flat faces, mostly of metals, r²SCAN+rVV10's median error is 26% (0.08 eV), more often too high than too low, which misses our mark of 20%. Between cases that share an adatom or a substrate and differ by over 0.1 eV, it has the right order in 169 of 186 pairs, with a mean error of 47% of the mean difference. The measurements have errors too, and those of different laboratories sometimes differ severalfold. On the 67 that all three have, the median errors are 25% in r²SCAN+rVV10, 26% in PBEsol and 19% in RPBE.", "Against 26 measured adsorption energies of metal atoms, nearly all on metals, r²SCAN+rVV10's median error is 26% (0.53 eV; always guessing the measured median gives 15%), and it binds too strongly in 21. That misses our mark of 10%.", "A harder search from other starts, begun on another potential, was made for 24 random cases of this sort. It changed none of 31 barriers by over 0.03 eV, and 2 more had a value in only one of the searches. Rearranged structures are only met by chance, and it met one over 0.1 eV below the usual search's lowest in 1 of those cases. In one its lowest site was 1.6 eV (20%) higher.", "In 15 random cases on flat metals, two more layers with a finer k-mesh and more vacuum changed barriers by a mean of 0.01 eV (2% of their mean size) and at most 0.03 eV, and adsorption energies by a mean of 0.04 eV (1% or less of their mean size) and at most 0.14 eV. In 1 case the larger cell gave no barrier. In one more the two cells' lowest sites were unlike structures, 2.8 eV apart.", "In 11 random cases on flat metals, a wider cell changed barriers by a mean of 0.01 eV (3% of their mean size) and at most 0.07 eV, and adsorption energies by a mean of 0.04 eV (1% of their mean size) and at most 0.11 eV. In one more the two cells' lowest sites were unlike structures, 1.1 eV apart."], "meanings": "An adsorption energy is from the clean slab and the free atom, and is negative where the atom binds. A barrier for hopping is the highest saddle on the lowest route that was found from the adatom's lowest site to a copy of it, less that site's energy. A structure counts as rearranged, and not as a site, if an atom of the slab has left its place, or if the adatom lies over 2 Å below where it would touch the slab from above (by covalent radii).", "doubts": ["Some of these results are doubtful; see the notes after them."], "energies_eV": {"adsorption energy": {"PBEsol": -6.523, "r²SCAN+rVV10": -5.409, "RPBE": -4.735}, "adsorption energy in the rearranged structure": {"PBEsol": -6.821}}, "not_found": ["PBEsol has no barrier for hopping in the easiest direction, as the paths that were tried lead down into a rearranged structure."], "agreement_between_methods": ["The adsorption energy spans 1.788 eV among these 3 methods, or 32% of their mean size.", "They agree on the sign of each energy that more than one of them gives."], "sites_and_saddles_in_PBEsol": {"lowest site": {"place": "an hcp hollow (above an atom of the second layer)", "nearest_neighbours_A": "3 Ni at 2.26, 1 Ni at 2.39", "height_over_the_clean_slab's_outermost_atom_A": 0.62, "most_displaced_atom_of_the_slab": "Ni, by 0.63 Å", "adatom's_Bader_charge_e": -0.03, "adatom's_Hirshfeld_moment_muB_along_the_top_layer's": 1.39, "change_in_the_work_function_eV": 0.01, "atoms_around_the_adatom_A": "Ru 0.00 0.00 0.00; Ni 1.89 1.09 -0.62; Ni -1.89 1.09 -0.62; Ni 0.00 -2.18 -0.62; Ni 0.00 0.00 -2.39; Ni 0.00 3.09 -0.57; Ni 2.68 -1.55 -0.57; Ni -2.68 -1.55 -0.57; Ni 1.31 2.40 -2.48; Ni -1.32 2.40 -2.48; Ni 2.73 -0.07 -2.48; Ni -2.74 -0.07 -2.48; Ni 1.42 -2.34 -2.48; Ni -1.42 -2.34 -2.48"}, "rearranged structure": {"energy_over_the_lowest_site_eV": -0.299, "nearest_neighbours_A": "1 Ni at 2.44, 1 Ni at 2.46, 1 Ni at 2.47, 2 Ni at 2.50, 1 Ni at 2.60, 1 Ni at 2.61, 1 Ni at 2.69, 1 Ni at 2.74", "height_over_the_clean_slab's_outermost_atom_A": 0.05, "most_displaced_atom_of_the_slab": "Ni, by 2.38 Å, with its neighbours 1 Ni at 2.23, 1 Ni at 2.36, 1 Ni at 2.38, 1 Ni at 2.40, 1 Ru at 2.44, 1 Ni at 2.62 Å", "adatom's_Bader_charge_e": -0.09, "adatom's_Hirshfeld_moment_muB_along_the_top_layer's": 1.26, "change_in_the_work_function_eV": 0.04, "atoms_around_the_adatom_A": "Ru 0.00 0.00 0.00; Ni 1.03 -2.21 -0.03; Ni 0.06 1.51 -1.94; Ni -1.32 -0.85 -1.90; Ni -1.18 2.20 -0.02; Ni 1.40 -0.79 -1.91; Ni -2.60 -0.03 -0.04; Ni 1.38 2.22 -0.03; Ni 2.69 -0.05 0.00; Ni -1.36 -2.38 -0.03; Ni -2.68 1.57 -1.85; Ni 2.72 1.50 -1.90; Ni 0.00 -3.20 -1.91; Ru 0.03 -0.05 -3.92"}}, "clean_surface": {"work_function_eV": {"PBEsol": 4.97, "r²SCAN+rVV10": 4.45, "RPBE": 4.61}, "top_layer's_d_band_centre_from_the_Fermi_level_eV": {"PBEsol": {"Ni": -1.21}}, "largest_Hirshfeld_moment_of_an_atom_muB": {"PBEsol": 0.69, "r²SCAN+rVV10": 1.01, "RPBE": 0.73}}, "free_atom": {"moment_muB": {"PBEsol": 4.0, "r²SCAN+rVV10": 4.0, "RPBE": 4.0}}, "notes_on_the_results": {"doubts": ["The search met a structure in which the atom has gone beneath the surface, or displaced or reacted with its atoms, and which is 0.30 eV lower in PBEsol. So any barriers are those of a metastable adatom, and the barrier to that structure, which wasn't calculated, may be lower.", "At the lowest site the atom lies at least partly within the top layer, so it is no ordinary adatom, and a hop's barrier includes its climb out."]}, "run_times": ["r²SCAN+rVV10 relaxation of a bulk metal in the DFT code (2 atoms): 12 s on 8 vCPUs (AMD EPYC).", "r²SCAN+rVV10 relaxation of a clean slab (80 atoms): 2,130 s on 16 vCPUs (AMD EPYC).", "PBEsol relaxation of a bulk metal in the DFT code (2 atoms): 8 s on 8 vCPUs (AMD EPYC).", "PBEsol relaxation of a clean slab, 2 runs (80 atoms): 75 to 326 s each on 16 vCPUs (AMD EPYC).", "search for sites and paths on the learned potential PET-OMat-S v1.0.0 (81 atoms): 143 s on 8 vCPUs (AMD EPYC).", "PBEsol single points that steer the search in the DFT code, 10 runs (81 atoms): 230 to 893 s each on 16 vCPUs (AMD EPYC, Intel Xeon).", "search for sites and paths on the learned potential PET-OMat-S v1.0.0, corrected to the DFT points so far, 4 runs (81 atoms): 197 to 987 s each on 8 vCPUs (AMD EPYC, Intel Xeon).", "PBEsol points that settle a minimum, and its search for lower states, in the DFT code, 4 runs (81 atoms): 532 to 674 s each on 16 vCPUs (AMD EPYC).", "PBEsol points that settle a saddle, and its search for lower states, in the DFT code, 6 runs (81 atoms): 354 to 658 s each on 16 vCPUs (AMD EPYC).", "PBEsol single point of a clean slab, with the search for lower states, in the DFT code (80 atoms): 403 s on 16 vCPUs (AMD EPYC).", "PBEsol states of a free atom in the DFT code (1 atoms): 14 s on 8 vCPUs (AMD EPYC).", "r²SCAN+rVV10 single point of a clean slab, with the search for lower states, in the DFT code (80 atoms): 1,654 s on 16 vCPUs (AMD EPYC).", "r²SCAN+rVV10 states of a free atom in the DFT code (1 atoms): 43 s on 8 vCPUs (AMD EPYC).", "r²SCAN+rVV10 points that settle a minimum, and its search for lower states, in the DFT code (81 atoms): 2,199 s on 16 vCPUs (AMD EPYC).", "RPBE relaxation of a bulk metal in the DFT code (2 atoms): 8 s on 8 vCPUs (AMD EPYC).", "RPBE relaxation of a clean slab, 2 runs (80 atoms): 74 to 278 s each on 16 vCPUs (AMD EPYC).", "RPBE single point of a clean slab, with the search for lower states, in the DFT code (80 atoms): 385 s on 16 vCPUs (AMD EPYC).", "RPBE states of a free atom in the DFT code (1 atoms): 16 s on 8 vCPUs (AMD EPYC).", "RPBE points that settle a minimum, and its search for lower states, in the DFT code (81 atoms): 699 s on 16 vCPUs (AMD EPYC)."]}